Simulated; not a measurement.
{"formula": "Fe3VSe4", "space_group": "P-4", "property": "relaxed structure and formation energy", "method": {"name": "r²SCAN", "program": "dft", "known_error": "On compounds other than oxides and halides in our tests, it missed measured formation enthalpies by 0.06 eV per atom and volumes by 1.6% on average. Its competing phases and elements may have used any of our builds. Put on one zero, their energies agreed within 0.13 meV per atom in nine of ten, but about one magnetic run in fifty ended in another state."}, "notes": ["A learned potential took the relaxation's first steps, and DFT finished it. No distortion of lower symmetry was looked for, except any that an order of spins or orbitals brings, so the crystal may be unstable against one.", "The hull is built from a list of measured and predicted phases of these elements, in the same method. Most of those were relaxed by a learned potential and then loosely by DFT, which in a few left the potential's cell as it was.", "In our tests the cohesive energies of 22 transition metals missed by 0.4 eV per atom on average, and a compound carries its elements' errors in proportion.", "A label such as Fe1 counts that element's sites, in the structure's order.", "The formation energy is relative to ferromagnetic bcc Fe, bcc V and trigonal Se.", "Our list of phases has no other structure of this formula, so none was compared.", "Its gap is called direct or indirect in the zone of the magnetic cell, which is twice as large as the crystal's primitive cell and folds its bands.", "r²SCAN's large moments can open a gap in a chalcogenide or pnictide of Fe, Co or Ni that is really a metal, as FeSe is, though a real gap may also be over twice as wide.", "r²SCAN can choose the wrong magnetic order, or give one to a crystal that really has none.", "r²SCAN puts the magnetic metals Cr, Fe and Co too low in energy beside many of their compounds, so this crystal's energy above the hull may be too high."], "caution": "Some of these results are doubtful; see the notes after them.", "structure": {"cell": {"a": 5.622, "c": 5.529}, "sites": [["Fe", "1a", 0, 0, 0], ["Fe", "2g", 0, 0.5, 0.4799], ["V", "1b", 0, 0, 0.5], ["Se", "4h", 0.2412, 0.2599, 0.7491]], "relaxed_in": "r²SCAN", "before_relaxation": {"source": "a calculated one from the Alexandria database", "space_group": "P-43m", "cell": {"a": 5.587}, "sites": [["Fe", "3c", 0, 0.5, 0.5], ["V", "1b", 0.5, 0.5, 0.5], ["Se", "4e", 0.2489, 0.2489, 0.2489]]}}, "values": {"formation_energy_eV_per_atom": -0.509, "energy_above_hull_meV_per_atom": 70, "cohesive_energy_eV_per_atom": 4.11, "band_gap_eV": 0.71, "gap_is_direct": false, "least_direct_gap_eV": 0.87, "density_g_per_cm3": 5.08, "volume_Å3_per_atom": 21.85, "magnetic_order": "antiferromagnetic", "kind_of_order_is_decided_in_this_method": true, "net_moment_μB_per_formula_unit": 0.0, "dimensions_of_bonding": 3, "is_polar": false, "nearest_neighbours_Å": {"Fe–Se": 2.42, "V–Se": 2.42}, "neighbours": {"Fe1": "4 Se at 2.43 Å and 2 V at 2.76 Å [FeSe₄ tetrahedron]", "Fe2": "4 Se at 2.42 Å and 2 V at 2.81 Å [FeSe₄ tetrahedron, angles 104 to 117°]", "V": "4 Se at 2.42 Å and 6 Fe (2 at 2.76 and 4 at 2.81 Å) [VSe₄ tetrahedron]", "Se": "3 Fe (2 at 2.42 and 1 at 2.43 Å) and 1 V at 2.42 Å"}, "shortest_distances_of_other_pairs_Å": {"Fe–Fe": 3.87}, "lowest_mixture_of_other_formulas": [{"formula": "FeSe", "space_group": "P4/nmm", "share_of_atoms": 0.667, "formation_energy_eV_per_atom": -0.411, "structure_is_from": "the Materials Project"}, {"formula": "V3Se4", "space_group": "C2/m", "share_of_atoms": 0.292, "formation_energy_eV_per_atom": -1.047, "structure_is_from": "the Materials Project"}, {"formula": "Fe", "share_of_atoms": 0.042}], "energy_above_that_mixture_meV_per_atom": 70}, "notes_on_the_results": {"notes": ["The crystal's relaxation began in space group P-43m with 8 atoms in the primitive cell, and didn't keep that symmetry.", "Through its 4 Se, each Fe shares edges with 2 V, and corners with 8 Fe (Fe–Se–Fe 106 to 112°). Through its 4 Se, V shares edges with 6 Fe.", "Against the structure on which the magnetic orders were first compared, the lowest one's relaxation strains the crystal by up to 1.7% and shifts atoms by up to 0.11 Å."]}, "run_times": {"relaxation_and_ground_state": ["The learned potential PET-OMat, first guess at the structure, which DFT may not use (8 atoms): 8 s on 4 vCPUs (Intel Xeon).", "r²SCAN single point, 3 runs (8 atoms, spin-polarised): from 23 s (54 k-points) to 48 s (5×5×5 k-mesh, light settings) on 4 vCPUs (AMD EPYC), summing to 2.0 min.", "r²SCAN relaxation, 2 runs (spin-polarised): 13 s (8 atoms, 256 k-points, 5 steps) and 26 s (16 atoms, 75 k-points, 6 steps) on 16 vCPUs (AMD EPYC).", "r²SCAN relaxation (8 atoms, 5×5×5 k-mesh, spin-polarised, 5 steps): 26 s on 4 vCPUs (AMD EPYC).", "r²SCAN single point, 7 runs: from 6 s (8 atoms, 5×5×5 k-mesh, light settings) to 37 s (16 atoms, 64 k-points, spin-polarised, light settings) on 4 vCPUs (AMD EPYC), summing to 1.8 min.", "r²SCAN single point, 2 runs (16 atoms, spin-polarised): 15 s (64 k-points, light settings) and 23 s (128 k-points) on 16 vCPUs (AMD EPYC).", "r²SCAN single point with band energies, 3 runs (16 atoms, 128 k-points, spin-polarised): from 29 s (bands at 10 k-points) to 47 s (bands at 83 k-points) on 16 vCPUs (AMD EPYC), summing to 1.9 min.", "Together these used 68 vCPU-minutes."]}}